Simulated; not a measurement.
{"formula": "CuAu5Bi4", "space_group": "I4", "property": "optical response and colour of a metal", "method": {"name": "r²SCAN", "program": "dft", "known_error": "In our tests on 21 metals, its reflectance near 633 nm missed the measured one by 4 percentage points in the median, but by 19 to 28 in copper, TiN and AuAl₂, and in an earlier test by 38 in VN."}, "notes": ["The spectrum is that of independent particles, without local fields or spin–orbit coupling. The free electrons' damping isn't calculated, but taken as 0.1 eV. The transitions between bands are smeared by 0.1 eV, and their lifetimes, which would smooth peaks and dips, are left out.", "A reflectance is a flat surface's at normal incidence, and the colour is that of its mirror reflection in daylight. They and ε are means over polarisations. The film is free-standing and has that mean ε, and the sunlight is AM1.5G. The sphere is far smaller than the wavelength, and a value for a range is a mean over photon energy.", "r²SCAN puts the filled d bands of Au too high, so any transitions from them begin too low, in a true metal by some tenths of an eV.", "The lowest plasmon is taken as the first energy at which ε₁ rises through zero with an ε₂ under 2, or under 5 if that zero is sharp. The strongest peak of energy loss can lie far higher. Over 8 eV ε₁ often grazes zero, so the plasmon can be many eV wide, and another zero could have counted. Its energy hasn't been tested against measurement."], "values": {"unscreened_plasma_energy_of_free_electrons_eV": 5.41, "least_unscreened_plasma_energy_over_polarisations_eV": 5.0, "polarisation_of_plasmon_and_onset": "along c", "lowest_plasmon_eV": 10.62, "interband_onset_eV": null, "reflectance_percent": {"450 nm": 67, "550 nm": 74, "633 nm": 75, "650 nm": 75}, "permittivity_at_633_nm": {"ε1": -19, "ε2": 21}, "interband_ε2": {"0.5 eV": 129, "0.75 eV": 103, "1 eV": 74, "1.25 eV": 47, "1.5 eV": 30, "2 eV": 20, "3 eV": 11, "5 eV": 5.3}, "plasmonic_quality_−ε1/ε2_at_633_nm": 0.93, "colour_CIELAB": {"L*": 88, "a*": 0, "b*": 5, "C*": 6}, "sunlight_absorbed_by_an_opaque_piece_percent": 24, "daylight_through_a_10_nm_film_percent": 21, "width_of_hyperbolic_range_eV": 0.0, "absorption_of_a_small_sphere_in_water_um2_per_um3": {"400 to 700 nm": 14, "700 to 1350 nm": 2.3}, "mean_interband_ε2_from_800_to_2500_nm": 73}, "structure": {"cell": {"a": 8.662, "c": 6.038}, "sites": [["Cu", "2a", 0, 0, 0], ["Au", "2a", 0, 0, 0.4482], ["Au", "8c", 0.0704, 0.7602, 0.746], ["Bi", "8c", 0.0536, 0.7027, 0.2281]], "relaxed_in": "r²SCAN", "starting_structure": "a calculated one from the Alexandria database"}, "ground_state": {"method": "r²SCAN", "program": "dft", "energy_above_hull_meV_per_atom": 54, "magnetic_order": "none"}, "notes_on_the_results": {"notes": ["The free electrons' plasma energy is 5.41 eV (5.0 across c and 6.1 along c). The plasmon is given for light polarised along c, where the crystal conducts best. With the transitions between bands, the lowest plasmon lies at 10.62 eV, where that polarisation's ε₁ rises through zero and ε₂, with the free electrons' part, is 1.6.", "For light polarised along c, the ε₂ of the transitions between bands is already over 1 at 0.3 eV, the lowest energy that is looked at, so no onset is given. A clear window, in which it stays under 1 just above the plasmon, is looked for only where the plasmon lies under 5 eV.", "At 633 nm, depending on the polarisation, it reflects 73% across c and 79% along c, a contrast of 6 points.", "The absorption of a small sphere of it in water has no strong, clear peak between 0.5 and 5 eV, but rises to 97 μm² per μm³ by 5 eV. The sphere's plasmon needs ε₁ near −3.5 and a small ε₂."]}, "run_times": {"this_property": ["r²SCAN single point with independent-particle optics (10 atoms, 256 k-points, 128-point k-mesh for the optics, 154 bands, k·p interpolation between the k-points): 1.9 min on 4 vCPUs (AMD EPYC)."]}}